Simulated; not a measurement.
{"formula": "TlZr2TaO8", "space_group": "Cmmm", "property": "band gap", "method": {"name": "HSE06, without phonons or spin–orbit coupling, but for the values that name the coupling", "program": "dft", "known_error": "In our tests on 25 oxides of early transition metals to which it gave 2 to 4 eV, HSE06 missed the measured gap, mostly an edge of absorption, by 0.4 eV on average, and was usually too wide."}, "notes": ["The change that spin–orbit coupling makes to the gap is from HSE06 made self-consistent with it."], "values": {"band_gap_eV": 3.23, "gap_type": "direct", "valence_top_at": "Γ", "conduction_bottom_at": "Γ", "least_direct_gap_eV": 3.23, "band_gap_with_spin_orbit_eV": 3.25, "least_direct_gap_with_spin_orbit_eV": 3.25}, "structure": {"cell": {"a": 6.806, "b": 6.888, "c": 6.612}, "sites": [["Tl", "2a", 0, 0, 0], ["Zr", "4l", 0, 0.5, 0.2528], ["Ta", "2d", 0, 0, 0.5], ["O", "4g", 0.3142, 0, 0], ["O", "4h", 0.2965, 0, 0.5], ["O", "8n", 0, 0.1981, 0.2823]], "relaxed_in": "r²SCAN", "starting_structure": "a calculated one from the Alexandria database"}, "ground_state": {"method": "r²SCAN", "program": "dft", "energy_above_hull_meV_per_atom": 59, "band_gap_eV": 2.19, "band_gap_with_spin_orbit_eV": 2.21, "magnetic_order": "none"}, "run_times": {"this_property": ["HSE06 single point with band energies (12 atoms, 64 k-points, bands at 1 k-point): 12 s on 16 vCPUs (Intel Xeon).", "HSE06 single point (12 atoms, 32 k-points): 5 s on 16 vCPUs (Intel Xeon).", "HSE06+SOC single point (12 atoms, 32 k-points): 38 s on 16 vCPUs (Intel Xeon).", "Together these used 15 vCPU-minutes."]}}